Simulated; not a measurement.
{"formula": "K2LiTiBr6", "space_group": "P2_1/c", "property": "relaxed structure and formation energy", "method": {"name": "r²SCAN+U+rVV10 (U = 1.4 eV on Ti)", "program": "dft", "known_error": "On oxides and halides with a U in our tests, it missed measured formation enthalpies by 0.03 eV per atom and volumes by 2% on average. Its competing phases and elements may have used any of our builds. Put on one zero, their energies agreed within 0.13 meV per atom in nine of ten, but about one magnetic run in fifty ended in another state."}, "notes": ["A learned potential took the relaxation's first steps, and DFT finished it. No distortion of lower symmetry was looked for, except any that an order of spins or orbitals brings, so the crystal may be unstable against one.", "The hull is built from a list of measured and predicted phases of these elements, in the same method. Most of those were relaxed by a learned potential and then loosely by DFT, which in a few left the potential's cell as it was.", "The energies of the metals with a U, and of O₂, F₂ and Cl₂, each have a shift that is fitted to measured formation enthalpies.", "A label such as Br1 counts that element's sites, in the structure's order.", "The formation energy is relative to bcc K, bcc Li, Ti's fitted energy and solid Br₂.", "Our list of phases has no other structure of this formula, so none was compared.", "In our tests on five chlorides and bromides, the gap in r²SCAN with a U was up to 1.5 eV too narrow.", "r²SCAN+U+rVV10 can choose the wrong magnetic order, or give one to a crystal that really has none.", "A U can give moments to a compound with one d electron that really has none, as it does the metal SrVO₃, and VO₂, whose ions really pair."], "caution": "Some of these results are doubtful; see the notes after them.", "structure": {"cell": {"a": 7.21, "b": 7.491, "c": 12.652, "beta": 124.82}, "sites": [["K", "4e", 0.2277, 0.069, 0.7517], ["Li", "2a", 0, 0, 0], ["Ti", "2d", 0.5, 0, 0.5], ["Br", "4e", 0.1681, 0.1938, 0.4623], ["Br", "4e", 0.2697, 0.7077, 0.4645], ["Br", "4e", 0.3337, 0.0042, 0.2572]], "relaxed_in": "r²SCAN+U+rVV10 (U = 1.4 eV on Ti)", "before_relaxation": {"source": "a calculated one from the Alexandria database", "space_group": "P2_1/c", "cell": {"a": 7.417, "b": 7.578, "c": 12.882, "beta": 125.06}, "sites": [["K", "4e", 0.2339, 0.0574, 0.7498], ["Li", "2a", 0, 0, 0], ["Ti", "2d", 0.5, 0, 0.5], ["Br", "4e", 0.1808, 0.1994, 0.4642], ["Br", "4e", 0.2701, 0.7182, 0.4669], ["Br", "4e", 0.3268, 0.0064, 0.2577]]}}, "values": {"formation_energy_eV_per_atom": -1.726, "energy_above_hull_meV_per_atom": 0, "band_gap_eV": 1.66, "gap_is_direct": false, "least_direct_gap_eV": 1.75, "density_g_per_cm3": 3.63, "volume_Å3_per_atom": 28.05, "magnetic_order": "ferromagnetic", "kind_of_order_is_decided_in_this_method": false, "net_moment_μB_per_formula_unit": 1.0, "dimensions_of_bonding": 3, "is_polar": false, "nearest_neighbours_Å": {"Ti–Br": 2.58, "Li–Br": 2.72, "K–Br": 3.24}, "neighbours": {"K": "9 Br (8 at 3.24 to 3.56 and 1 at 4.02 Å) [1 more Br at 4.36 Å]", "Li": "6 Br (2 at 2.72, 2 at 2.73 and 2 at 2.76 Å) [LiBr₆ octahedron]", "Ti": "6 Br (2 at 2.58, 2 at 2.60 and 2 at 2.63 Å) [TiBr₆ octahedron]", "Br1": "1 Ti at 2.60 Å, 1 Li at 2.76 Å and 3 K (1 at 3.24, 1 at 3.43 and 1 at 3.56 Å)", "Br2": "1 Ti at 2.63 Å, 1 Li at 2.72 Å and 3 K (1 at 3.27, 1 at 3.46 and 1 at 3.50 Å)", "Br3": "1 Ti at 2.58 Å, 1 Li at 2.73 Å and 3 K (1 at 3.27, 1 at 3.28 and 1 at 4.02 Å)"}, "lowest_mixture_of_other_formulas": [{"formula": "K3Ti2Br9", "space_group": "P2_1", "share_of_atoms": 0.7, "formation_energy_eV_per_atom": -1.679, "structure_is_by_analogy": true}, {"formula": "LiBr", "space_group": "Fm-3m", "share_of_atoms": 0.2, "formation_energy_eV_per_atom": -1.736, "structure_is_from": "the Materials Project"}, {"formula": "KBr", "space_group": "Fm-3m", "share_of_atoms": 0.1, "formation_energy_eV_per_atom": -1.979, "structure_is_from": "the Materials Project"}], "energy_above_that_mixture_meV_per_atom": -6}, "notes_on_the_results": {"notes": ["Through its 6 Br, Li shares corners with 6 Ti. Through its 6 Br, Ti shares corners with 6 Li. That count leaves out K.", "The magnetic order is undecided, since the lowest states are too close to rank with confidence. The spins lie 7.2 Å or more apart and hardly couple, so they would be paramagnetic at all but the lowest temperatures.", "The gap depends on the order: in r²SCAN+U+rVV10 and on the same k-points, another state, with opposed spins and no net moment, has a gap that is 0.07 eV wider.", "Occupations of the d shells' natural orbitals, out of 1 for each spin, with U = 1.4 eV on Ti: Ti, majority 0.99, 0.29, 0.25, 0.10 × 2 and minority 0.24, 0.22, 0.09 × 2, 0.06.", "The electrons with a U may settle in several states, and this is the lowest that a search found in this cell.", "The band gap is indirect, from the zone-boundary point k = (0.5, 0.5, −1) to Γ. Both edges of the gap belong to the majority spin. The least direct gap within one spin lies at the zone-boundary point k = (0.5, 0.5, −1). Here k is in the reciprocal axes of the conventional cell."]}, "run_times": {"relaxation_and_ground_state": ["The learned potential PET-MAD, first guess at the structure, which DFT may not use (20 atoms): 16 s on 4 vCPUs (AMD EPYC).", "r²SCAN+U+rVV10 single point, 17 runs (spin-polarised): from 6 s (20 atoms, 24 k-points, light settings) to 2.8 min (40 atoms, 48 k-points) on 16 vCPUs, summing to 8.8 min.", "r²SCAN+U+rVV10 single point, 3 runs (20 atoms, light settings): from 25 s (24 k-points) to 29 s (12 k-points, spin-polarised) on 4 vCPUs (Intel Xeon), summing to 80 s.", "r²SCAN+U+rVV10 search for the lowest filling of the orbitals, 2 runs (20 atoms, 4 k-points, spin-polarised, light settings): 55 s to 17 min each on 4 vCPUs (Intel Xeon).", "r²SCAN+U+rVV10 relaxation (20 atoms, 24 k-points, spin-polarised, 5 steps): 36 s on 16 vCPUs (Intel Xeon).", "r²SCAN+U+rVV10 single point with band energies, 2 runs (20 atoms, 96 k-points, spin-polarised): 29 s (bands at 54 k-points) and 30 s (bands at 21 k-points) on 16 vCPUs (AMD EPYC).", "Together these used 4.1 vCPU-hours."]}}